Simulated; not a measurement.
{"formula": "TaI2Cl2", "space_group": "Immm", "property": "point defect", "of": {"defect": "O on Cl's site"}, "method": {"name": "r²SCAN+rVV10 supercell at one k-point, searched from several starting structures in PBEsol, corrected for its size, and set against HSE06's band edges", "program": "VASP 6.6.1, with our DFT code for the band edges and the permittivity, and pydefect 0.10.1 for the correction", "known_error": "Twenty-four acceptors' levels were 0.26 eV from measured ones on average, and mostly too deep; formation energies were 0.5 eV off for Schottky and Frenkel pairs, nearly all in halides, and a like calculation of neutral oxygen vacancies was 0.8 eV off."}, "notes": ["Charges from +1 to −1 were calculated, in a supercell of 50 atoms whose images lie 11.1 Å apart. There, at one mean-value k-point, away from Γ, VASP relaxed nine defect structures with PBEsol, and then, with r²SCAN+rVV10, the best at each charge that the defect held. A relaxation stops, often at its first step in the second functional, once it is predicted to gain under 4 meV more in the first or 8 meV in the second, and that gain is counted. One that runs out of steps may have up to 50 meV left. The size correction (after Kumagai and Oba) uses a static permittivity of 5.5 to 11.0 by axis.", "Only the nearest neighbours are listed, so longer bonds may be left out.", "The remaining notes are on the crystal's structure and ground state.", "The gap of a halide in r²SCAN+rVV10 is typically 25 to 35% too narrow, by our tests."], "structure": {"cell": {"a": 7.503, "b": 8.182, "c": 9.816}, "sites": [["Ta", "4e", 0.208, 0, 0], ["I", "4i", 0, 0, 0.231], ["I", "4j", 0.5, 0, 0.1936], ["Cl", "8n", 0.23, 0.2826, 0]], "relaxed_in": "r²SCAN+rVV10", "starting_structure": "a calculated one from the Materials Project"}, "values": {"host_band_gap_eV": 2.0, "stable_charges": [1, 0, -1], "transition_levels": [{"charges": "+1/0", "above_valence_band_eV": 0.54, "below_conduction_band_eV": 1.46}, {"charges": "0/-1", "above_valence_band_eV": 1.17, "below_conduction_band_eV": 0.83}], "formation_energy_with_fermi_level_at_valence_band_top_eV": {"+1": 1.34, "0": 1.87, "-1": 3.05}, "formation_energy_with_fermi_level_in_mid_gap_eV": 1.87, "growth_for_these_energies": {"chemical_potentials_from_elements_at_0_K_eV": {"O": -4.08, "Cl": -1.87}, "in_equilibrium_with": ["solid Ta₂Cl₅ from the Materials Project", "solid Ta₃ICl₆ (structure by analogy)", "solid TaOI₂ from the Materials Project"]}, "unpaired_electrons": {"+1": 0, "0": 1, "-1": 0}, "capture_of_a_carrier": {"charge_before": -1, "captures": "hole", "zero_phonon_line_eV": 1.17, "relaxation_energy_eV": 0.39, "mean_phonon_energy_meV": 23, "huang_rhys_factor": 16.9, "classical_barrier_to_nonradiative_capture_eV": 0.4, "emission_peak_if_radiative_eV": 0.79, "emission_width_at_300_K_eV": 0.34}}, "ground_state": {"method": "r²SCAN+rVV10", "program": "our DFT code", "energy_above_hull_meV_per_atom": 0, "magnetic_order": "none"}, "notes_on_the_results": {"notes": ["Aligned by the mean electrostatic potential, HSE06's valence-band top lies 0.38 eV below r²SCAN+rVV10's, and its conduction-band bottom 0.27 eV above r²SCAN+rVV10's, whose gap is 1.35 eV with the supercell's settings. These values leave out spin–orbit coupling, which narrows the ground state's gap by 0.06 eV. Unless it is said below, a deep level stays put while those edges move, so its depth changes by that edge's shift.", "At a charge of −1, it has 1 Ta at 1.75 Å, where Cl had 1 Ta at 2.32 Å, and lies 0.4 Å off the site. At a charge of 0, with one unpaired electron and 87% of the atoms' spin on two Ta, it has 1 Ta at 1.75 Å, where Cl had 1 Ta at 2.32 Å, and lies 0.4 Å off the site. At a charge of +1, it has 1 Ta at 1.74 Å, where Cl had 1 Ta at 2.32 Å, and lies 0.5 Å off the site.", "By these energies the crystal can't form from Cl₂ and I₂ at 1000 K and 1 bar (−1.20 eV for Cl and −1.06 eV for I), so the growth that needs the least of those gases is taken, whether or not it is the best.", "At a charge of −1 the defect can capture a hole from the valence-band top, which frees 1.17 eV. The atoms then move, by 4.5 amu^½ Å in mass-weighted distance, and give 0.39 eV to phonons, so the emission peaks at 0.79 eV. Of that relaxation, 0.08 eV is the correction for the cell's size, mostly for the ions' polarisation beyond it. The motion and its forces are only those within the cell. By the forces that set off that motion, the phonons' mean energy is 23 meV, and so the Huang–Rhys factor is 17. That makes the band 0.22 eV wide at half its height in the cold, and 0.34 eV at 300 K. The two states' parabolas cross 0.40 eV up, which is the classical barrier to capture without light. Any error in HSE06's gap passes into these energies. Stiff modes rule the phonons' mean energy, so the Huang–Rhys factor is a lower bound. The hole is taken from its band's edge, though by this method it first traps itself in this crystal, by 0.31 eV, which would lower the zero-phonon line by as much. In our tests in GaN, this method's emission peaks were 0.15 to 0.9 eV too low."]}, "run_times": {"this_property": ["Our DFT code, r²SCAN single point, 2 runs (10 atoms): 8 s (3×3×3 k-mesh) and 13 s (5×5×5 k-mesh) on 4 vCPUs (AMD EPYC).", "Our DFT code, r²SCAN single point with band energies, 2 runs (10 atoms, 3×3×3 k-mesh): 11 s (bands at 24 k-points) and 18 s (bands at 55 k-points) on 4 vCPUs (AMD EPYC).", "Our DFT code, HSE06 single point with band energies (10 atoms, 4×4×4 k-mesh, bands at 2 k-points): 2.2 min on 16 vCPUs (Intel Xeon).", "Our DFT code, r²SCAN single point with band energies (10 atoms, 4×4×4 k-mesh, bands at 4 k-points): 17 s on 4 vCPUs (Intel Xeon).", "Our DFT code, r²SCAN DFPT Γ-point phonons, permittivity and Born charges with their ground state (10 atoms, 96 k-points, further k-points of its own for the field's response): 70 s on 16 vCPUs (Intel Xeon).", "pydefect, finite-size charge corrections, 9 runs: 2 to 3 s each on 4 vCPUs (AMD EPYC), summing to 21 s.", "Its runs, timed or not, include those on the perfect crystal, and any on an element, but not those behind its hull of competing phases."]}}